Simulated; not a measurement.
{"formula": "ScHf2Pd4Ge4", "space_group": "Immm", "property": "electric field gradients and quadrupole couplings", "method": {"name": "r²SCAN", "program": "our DFT code", "known_error": "In our tests on 74 crystals, 83 quadrupole couplings of various elements lay typically 10% from the measured ones, and within 25% four times in five, though small ones can be far off."}, "notes": ["The gradients are for atoms at rest. Vzz is the tensor's principal value of largest size. A coupling is the size of eQVzz/h, for the isotope's tabulated quadrupole moment Q (Stone, IAEA, INDC(NDS)-0833, 2021). A site's number counts its element's sites in the structure's order.", "Spin–orbit coupling is left out, which can move the gradients at and beside Hf. In our tests it moved some heavy elements' by next to nothing, and Bi's in Bi₂Se₃ by over half.", "The gradient at Pd is what is left of large parts that cancel. In our repeats of gradients over 0.3 × 10²¹ V/m² that passed our other checks, our DFT code's and VASP's sizes differed by over a quarter at 3 of 36 sites of Pd and 12 of 55 of Pt."], "caution": "Some of these results are doubtful; see the notes after them.", "values": {"sites": {"Sc": {"Vzz_1e21_V_per_m2": -1.73, "asymmetry": 0.4, "Vzz_axis": "along c (towards a neighbouring Ge)", "isotope": "45Sc", "quadrupole_coupling_size_MHz": 9.2, "highest_NQR_line_MHz": 1.94}, "Hf": {"Vzz_1e21_V_per_m2": -9.4, "asymmetry": 0.85, "isotope": "177Hf", "quadrupole_coupling_size_MHz": 766, "highest_NQR_line_MHz": 152}, "Pd": {"Vzz_1e21_V_per_m2": -3.05, "asymmetry": 0.38, "isotope": "105Pd", "quadrupole_coupling_size_MHz": 48.7, "highest_NQR_line_MHz": 14.2}, "Ge1": {"Vzz_1e21_V_per_m2": 9.76, "asymmetry": 0.48, "isotope": "73Ge", "quadrupole_coupling_size_MHz": 46.3, "highest_NQR_line_MHz": 7.57}, "Ge2": {"Vzz_1e21_V_per_m2": -5.13, "asymmetry": 0.14, "isotope": "73Ge", "quadrupole_coupling_size_MHz": 24.3, "highest_NQR_line_MHz": 4.05}}}, "structure": {"cell": {"a": 4.007, "b": 6.976, "c": 13.342}, "sites": [["Sc", "2a", 0, 0, 0], ["Hf", "4j", 0.5, 0, 0.3765], ["Pd", "8l", 0, 0.2953, 0.3253], ["Ge", "4h", 0, 0.1868, 0.5], ["Ge", "4i", 0, 0, 0.2149]], "relaxed_in": "r²SCAN", "starting_structure": "a calculated one from the Open Quantum Materials Database"}, "ground_state": {"method": "r²SCAN", "program": "our DFT code", "energy_above_hull_meV_per_atom": 46, "magnetic_order": "none"}, "notes_on_the_results": {"notes": ["At Hf, Pd, Ge1 and Ge2, a coarser mesh of k-points may change the gradient by up to a quarter, or by 0.04 × 10²¹ V/m² where it is small.", "Where the asymmetry is near 1, Vzz's sign and axis say little."]}, "run_times": {"this_property": ["Our DFT code, r²SCAN single point with electric field gradients (11 atoms, 1,024 k-points): 12 s on 16 vCPUs (AMD EPYC).", "Our DFT code, r²SCAN single point with electric field gradients (11 atoms, 480 k-points): 58 s on 4 vCPUs (Intel Xeon).", "Together these used 7.1 vCPU-minutes."]}}